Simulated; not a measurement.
{"formula": "HoFe4Al8", "space_group": "I4/mmm", "property": "vacancy", "of": {"defect": "Fe vacancy", "charge": 0}, "method": {"name": "r²SCAN supercell, relaxed in a fixed cell", "program": "our DFT code", "known_error": "In 25 pure metals the vacancy's energy was 0.3 eV from the measured one on average and up to 1.1 eV off; no alloy or metallic compound was checked, and of magnetic compounds only two oxides, whose O vacancies were 0.3 and 0.9 eV too high."}, "notes": ["It is in a ferromagnetic supercell of 52 atoms that repeats every 10.0 Å.", "The 4f electrons of Ho are held in the core, so their moments are left out, and their number can't change beside a vacancy.", "In the compound the chemical potential of Fe is at most its element's, and wherever it is lower, the vacancy costs less by as much.", "The remaining notes are on the crystal's structure and ground state.", "Ho is calculated as trivalent, with its 4f electrons held in the core, so their moment and levels are left out. Its PAW file is pslibrary's, regenerated with an added f projector that was set by agreement with VASP.", "r²SCAN can give a metal moments that are too large, or that the real one lacks, and can choose the wrong order."], "structure": {"cell": {"a": 8.696, "c": 4.993}, "sites": [["Ho", "2a", 0, 0, 0], ["Fe", "8f", 0.25, 0.25, 0.25], ["Al", "8i", 0.3411, 0, 0], ["Al", "8j", 0.2781, 0.5, 0]], "relaxed_in": "r²SCAN", "starting_structure": "a calculated one from the Materials Project"}, "values": {"formation_energy_with_its_atom_put_in_its_element_eV": 1.93, "the_same_with_no_atom_moved_eV": 2.01, "element_as": "ferromagnetic bcc Fe (space group Im-3m)", "change_of_net_moment_without_4f_moments_muB": -1.4}, "ground_state": {"method": "r²SCAN", "program": "our DFT code", "energy_above_hull_meV_per_atom": 0, "magnetic_order_without_4f_moments": "ferromagnetic"}, "notes_on_the_results": {"notes": ["Relaxing moves the nearest atoms: 2 Fe by 0.04 Å outwards; 8 Al by under 0.01 Å on average.", "A learned potential (PET-OMat) gave DFT its first guess, and found no other low minimum by pushing the atoms around this vacancy."]}, "run_times": {"this_property": ["The learned potential PET-OMat, relaxations of a supercell with a vacancy (51 atoms, 1 defect position): 42 s on 16 vCPUs (AMD EPYC).", "Our DFT code, r²SCAN relaxation in a fixed cell (51 atoms, 3×3×3 k-mesh, spin-polarised, 4 steps): 6 s on one H100 GPU.", "Our DFT code, r²SCAN relaxation in a fixed cell (52 atoms, 3×3×3 k-mesh, spin-polarised, 4 steps): 2.1 min on 16 vCPUs (AMD EPYC).", "Our DFT code, r²SCAN single point, 3 runs (spin-polarised): from 17 s (13 atoms, 108 k-points) to 76 s (51 atoms, 3×3×3 k-mesh) on 4 vCPUs (Intel Xeon 6975P-C), summing to 2.2 min.", "Our DFT code, r²SCAN single point (51 atoms, 192 k-points, spin-polarised): 2.4 min on 16 vCPUs (Intel Xeon).", "Together these used 92 vCPU-minutes and 6 s of an H100.", "Its runs, timed or not, include those on the perfect crystal, but not any shared ones behind its element's energy."]}}